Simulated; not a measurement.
{"formula": "Ce2MgSi2", "space_group": "P4/mbm", "property": "Bader charges", "method": {"name": "r²SCAN, with Bader's analysis of the density", "program": "our DFT code", "known_error": "In our tests on over 100 crystals, our DFT code's and VASP's mean charges of an element differed by 0.01 e in the median, and by about 0.3 e at most, in perchlorates, where our DFT code's match a calculation with all the electrons."}, "notes": ["A Bader charge is not an oxidation state: in a salt it's usually smaller, and in an alloy it also counts how the atoms share the space.", "Our own script averages the atoms' charges, and gives any maximum of the density on a bond between two like atoms of a non-metal or metalloid to those atoms.", "Electrons between the atoms, as in an electride, count as an atom's unless the density has a maximum there.", "The remaining notes are on the crystal's structure and ground state.", "r²SCAN leaves the 4f electron of trivalent Ce at the Fermi level, which can make an insulator a metal. A partly filled 4f shell has several states in r²SCAN, and a calculation can end in one that is up to 0.1 eV per atom above the lowest.", "r²SCAN can give a metal moments that are too large, or that the real one lacks, and can choose the wrong order."], "caution": "The crystal's structure or ground state is in some doubt; see the notes after the results.", "structure": {"cell": {"a": 7.412, "c": 4.371}, "sites": [["Ce", "4g", 0.18, 0.68, 0], ["Mg", "2b", 0, 0, 0.5], ["Si", "4h", 0.3858, 0.8858, 0.5]], "relaxed_in": "r²SCAN", "starting_structure": "a calculated one from the Materials Project"}, "values": {"mean_charges_e": {"Ce": 1.23, "Mg": 0.9, "Si": -1.69}, "mean_basin_volumes_Å3": {"Ce": 23.6, "Mg": 13.9, "Si": 29.5}}, "ground_state": {"method": "r²SCAN", "program": "our DFT code", "energy_above_hull_meV_per_atom": 0, "magnetic_order": "ferrimagnetic", "kind_of_order_is_decided_in_this_method": false}, "notes_on_the_results": {"notes": ["The remaining notes are on the crystal's structure and ground state.", "The magnetic order is undecided, since the lowest states are too close to rank with confidence."]}, "run_times": {"this_property": ["Our DFT code, r²SCAN single point with Bader charges, with its SCF unconverged (40 atoms, 100 k-points, spin-polarised): 24 min on 16 vCPUs (AMD EPYC).", "Our DFT code, r²SCAN single point with Bader charges (40 atoms, 100 k-points, spin-polarised): 85 min on 32 vCPUs (Intel Xeon).", "Together these used 52 vCPU-hours."]}}